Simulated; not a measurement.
{"material": "amorphous SiO₂/largely crystalline HfO₂ with an oxide layer of 75% B and 25% Nb", "family": "dipole layers between amorphous silica and largely crystalline hafnia", "design": {"dopant": "Nb", "codopant": "B", "share": 75}, "added_cations_1e14_per_cm2": {"B": 5.44, "Nb": 1.81}, "method": "Learned potentials made this structure. NEP89 quenched the two films, and PET-MAD relaxed them, and then, with every mass set to 25 u, melted the middle of the stack at 5000 K, held it at 3200 K for 4.5 ps, cooled it to 1400 K in 9 ps and then to 100 K, and relaxed it. r²SCAN at 500 eV (PAW, Γ point, dipole correction) then relaxed it for up to 12 steps, towards 0.12 eV/Å. Atoms tagged 0 stayed where the potentials put them, and those tagged 2 moved as one body. The undoped stacks' and crystalline oxides' values were calculated beforehand in the DFT code, with the same PAW files. A threshold shift is the vacuum step of a blank, which is the same stack with a layer of HfO₂, less this stack's.", "check_against_measurements": "This method missed its check: for six elements, differences between mean shifts were 0.32 V off, where 0.25 was allowed and predicting no change gives 0.44. That supports a large change's direction, and not its size. The other quantities are unchecked. No measured shift was compared for B. No measured shift was compared for Nb.", "limits": "There is no silicon channel, gate metal or fixed charge, and the layer was put at the interface by hand. The potentials have no explicit long-range electrostatics. PET-MAD's energies favour large dipoles more than r²SCAN's do, so it probably exaggerates differences between layers. The slab's free faces can set its gap. The melt's height is fixed by an assumed volume for each oxide, which the added thickness mostly repeats.", "note": "This is one small glass. Its step scatters from glass to glass by 0.6 to 1.2 V, depending on the layer, so only the mean of many is a prediction. A state's shares are as the DFT code divides it among the atoms, and another division would give other shares.", "zero_of_the_shifts": "The blank only adds HfO₂ to HfO₂, which should shift nothing, yet its vacuum step lies 0.26 ± 0.05 V from that of the stack with no layer, for an unknown cause. So the zero of these shifts is unsure by about that much, and those from the blank were mostly more negative than the measured ones. This layer's mean shift is negative from the blank and positive from the stack with no layer, so the calculation doesn't show which way it moves a threshold.", "threshold_shift_of_all_cells_V": {"mean": -0.099, "standard_error": 0.079, "cells": 126, "mean_from_the_stack_with_no_layer": 0.168}, "r2SCAN": {"vacuum_step_hafnia_less_silica_eV": -1.687, "slab_gap_eV": 3.451, "highest_filled_state_shares": {"O": 0.95, "Si": 0.0, "Hf": 0.05, "B": 0.0, "Nb": 0.0}, "lowest_empty_state_shares": {"O": 0.33, "Si": 0.0, "Hf": 0.08, "B": 0.0, "Nb": 0.59}, "threshold_shift_V": 0.392, "largest_force_left_eV_per_angstrom": 0.074, "dopants": {"B": {"effective_coordination_number": 2.97, "oxygen_bond_angstrom": 1.368, "share_of_its_oxygens_on_Si": 0.36, "share_of_its_oxygens_on_Hf": 0.36}, "Nb": {"effective_coordination_number": 4.47, "oxygen_bond_angstrom": 1.928, "share_of_its_oxygens_on_Si": 0.1, "share_of_its_oxygens_on_Hf": 0.9}}, "Si_O_Si_bridges": 43, "oxygens_on_one_Si": 10, "O_O_bonds": 0}, "structure_from_the_learned_potentials": {"cell_angstrom": [10.5, 10.5, 29.0], "elements": "O O Si O O O O Si O O O Si O O O Si O Si Si O O O O O O O Si O Si Si O O O Si O O Si O Si O Si O O O O Si O O Si O Si O O O O Si O O Si O O Si Si O O Si Si O Si Si O O O O Hf O O O O O O O O O Hf Hf O Hf Hf O O Hf O Hf O O O Hf O Hf Hf O O O O O O Hf Hf O O O Hf Hf O O Hf O Hf O O Hf O O O Hf O O O O Hf Hf O Hf O O O Hf O O O O Hf Hf O O O O B O B Nb O O O O Nb B B O O O O B O B", "tags": "1000100110000110010010110010011010101111100110011111001110000100111100112212111222122212111221121121212122212211121212112222122111122211211121211111111111111111111111", "positions_angstrom": [[6.431, 9.358, 9.832], [10.329, 9.98, 5.509], [3.38, 1.358, 6.212], [6.757, 5.049, 8.406], [0.7, 9.206, 9.948], [6.169, 8.656, 5.709], [4.841, 9.188, 7.891], [3.466, 7.558, 12.058], [5.542, 5.893, 13.528], [3.032, 5.545, 5.284], [8.821, 7.913, 5.585], [7.364, 7.682, 6.252], [7.902, 3.769, 6.437], [8.485, 7.914, 10.403], [4.463, 0.724, 9.963], [0.332, 0.782, 6.328], [10.494, 8.426, 7.617], [4.706, 1.967, 8.858], [10.331, 9.633, 8.707], [9.469, 2.91, 8.433], [9.34, 3.845, 10.899], [4.723, 3.605, 9.033], [5.956, 5.566, 10.794], [6.035, 1.144, 8.258], [10.488, 4.592, 6.729], [1.016, 7.548, 5.318], [10.357, 3.357, 9.738], [3.54, 8.05, 5.946], [9.413, 3.357, 6.873], [6.12, 6.507, 12.12], [0.367, 2.349, 13.139], [0.295, 0.471, 7.931], [0.784, 2.213, 10.47], [10.304, 8.426, 5.987], [5.074, 7.75, 11.822], [1.853, 0.997, 5.892], [0.951, 9.095, 11.525], [7.635, 6.975, 12.502], [3.58, 3.052, 12.925], [8.375, 2.002, 12.621], [1.18, 1.612, 11.934], [9.912, 2.078, 6.005], [6.963, 6.157, 5.949], [6.889, 3.153, 10.465], [0.839, 4.561, 9.213], [3.625, 4.202, 6.05], [1.872, 6.428, 7.449], [2.937, 6.328, 11.11], [7.754, 8.69, 9.201], [2.523, 8.808, 11.696], [6.065, 4.366, 9.713], [0.715, 0.084, 12.1], [3.558, 1.579, 7.819], [3.666, 2.724, 5.361], [4.988, 2.817, 13.586], [5.422, 10.268, 8.989], [3.233, 7.239, 13.608], [4.324, 0.111, 5.745], [2.386, 6.914, 5.966], [5.187, 4.408, 6.418], [7.48, 7.823, 7.852], [8.714, 8.075, 12.008], [4.714, 9.126, 6.29], [2.556, 3.998, 7.274], [10.362, 8.04, 12.161], [8.01, 3.304, 11.659], [9.479, 1.887, 13.826], [2.74, 1.805, 12.328], [6.7, 4.818, 6.795], [1.29, 4.928, 7.685], [7.464, 4.304, 12.759], [8.76, 9.92, 8.92], [6.33, 5.721, 23.652], [1.08, 8.475, 21.891], [9.575, 4.88, 15.884], [1.072, 5.748, 21.7], [7.949, 4.371, 17.909], [6.745, 2.746, 15.936], [7.785, 5.244, 15.292], [4.584, 8.477, 21.879], [4.583, 0.502, 21.694], [6.331, 0.471, 23.647], [5.671, 7.761, 16.206], [2.828, 5.723, 23.646], [9.833, 9.595, 22.189], [8.079, 1.758, 23.284], [7.373, 9.7, 17.56], [8.079, 7.007, 23.281], [1.186, 0.3, 19.576], [2.831, 9.752, 20.116], [1.795, 2.137, 16.177], [4.58, 1.76, 23.278], [4.579, 3.226, 21.889], [4.531, 0.453, 19.58], [6.365, 4.596, 20.069], [9.83, 8.16, 23.716], [4.589, 4.794, 15.587], [7.936, 0.184, 19.337], [6.328, 8.163, 23.703], [4.491, 5.067, 19.395], [4.58, 7.012, 23.273], [7.381, 7.212, 18.845], [6.328, 2.912, 23.713], [5.066, 3.762, 17.928], [1.076, 3.223, 21.888], [9.827, 5.718, 23.652], [8.086, 8.472, 21.891], [10.386, 1.858, 16.996], [9.826, 4.342, 22.181], [9.827, 2.91, 23.709], [6.26, 9.626, 19.972], [2.979, 1.395, 18.786], [4.36, 6.766, 15.169], [2.827, 4.343, 22.181], [2.722, 9.433, 15.57], [2.834, 8.162, 23.702], [2.927, 0.418, 16.832], [9.834, 0.47, 23.66], [6.367, 4.185, 14.392], [2.776, 4.349, 20.113], [2.828, 2.912, 23.708], [2.833, 9.595, 22.177], [8.086, 0.496, 21.703], [4.581, 5.747, 21.696], [8.539, 1.592, 17.943], [1.078, 1.759, 23.28], [2.835, 0.471, 23.645], [2.728, 7.148, 16.224], [9.368, 8.676, 17.124], [2.535, 4.371, 17.642], [8.047, 5.584, 19.554], [6.33, 4.344, 22.183], [8.077, 3.219, 21.889], [1.077, 7.009, 23.28], [0.472, 2.146, 19.158], [2.604, 3.784, 14.158], [8.078, 5.746, 21.699], [1.019, 4.018, 19.131], [6.277, 1.575, 19.148], [9.786, 10.028, 19.94], [1.076, 0.5, 21.699], [4.454, 9.866, 17.894], [6.337, 9.595, 22.178], [5.788, 8.235, 18.087], [3.624, 4.167, 11.737], [10.125, 6.481, 16.93], [0.951, 0.117, 17.554], [9.883, 4.769, 19.989], [10.257, 7.774, 16.577], [10.499, 3.81, 17.37], [8.587, 9.802, 14.179], [6.803, 2.913, 17.718], [4.259, 1.852, 16.333], [9.412, 0.383, 14.452], [4.516, 6.842, 18.739], [8.353, 9.408, 12.892], [3.348, 3.458, 16.272], [1.464, 4.558, 13.711], [8.249, 9.213, 16.607], [0.53, 4.954, 14.56], [9.451, 2.723, 15.247], [1.492, 4.958, 12.403], [7.993, 9.203, 15.254], [2.669, 5.142, 11.698], [0.684, 8.282, 15.726], [2.056, 8.254, 15.816]]}, "structure_after_r2SCAN": {"cell_angstrom": [10.5, 10.5, 29.0], "elements": "O O Si O O O O Si O O O Si O O O Si O Si Si O O O O O O O Si O Si Si O O O Si O O Si O Si O Si O O O O Si O O Si O Si O O O O Si O O Si O O Si Si O O Si Si O Si Si O O O O Hf O O O O O O O O O Hf Hf O Hf Hf O O Hf O Hf O O O Hf O Hf Hf O O O O O O Hf Hf O O O Hf Hf O O Hf O Hf O O Hf O O O Hf O O O O Hf Hf O Hf O O O Hf O O O O Hf Hf O O O O B O B Nb O O O O Nb B B O O O O B O B", "tags": "1000100110000110010010110010011010101111100110011111001110000100111100112212111222122212111221121121212122212211121212112222122111122211211121211111111111111111111111", "positions_angstrom": [[6.422, 9.36, 9.837], [10.329, 9.98, 5.509], [3.38, 1.358, 6.212], [6.757, 5.049, 8.406], [0.689, 9.138, 9.928], [6.169, 8.656, 5.709], [4.841, 9.188, 7.891], [3.344, 7.441, 11.972], [5.388, 5.764, 13.498], [3.032, 5.545, 5.284], [8.821, 7.913, 5.585], [7.364, 7.682, 6.252], [7.902, 3.769, 6.437], [8.385, 7.81, 10.398], [4.47, 0.735, 9.962], [0.332, 0.782, 6.328], [10.494, 8.426, 7.617], [4.711, 1.968, 8.85], [10.331, 9.633, 8.707], [9.469, 2.91, 8.433], [9.289, 3.828, 10.901], [4.723, 3.605, 9.033], [5.9, 5.499, 10.811], [6.034, 1.14, 8.246], [10.488, 4.592, 6.729], [1.016, 7.548, 5.318], [10.325, 3.351, 9.744], [3.54, 8.05, 5.946], [9.413, 3.357, 6.873], [6.005, 6.435, 12.14], [0.207, 2.213, 13.106], [0.295, 0.471, 7.931], [0.678, 2.141, 10.454], [10.304, 8.426, 5.987], [4.958, 7.663, 11.816], [1.853, 0.997, 5.892], [0.857, 8.99, 11.512], [7.536, 6.864, 12.516], [3.387, 2.948, 12.789], [8.285, 1.789, 12.393], [1.028, 1.485, 11.9], [9.912, 2.078, 6.005], [6.963, 6.157, 5.949], [6.86, 3.114, 10.398], [0.842, 4.532, 9.219], [3.625, 4.202, 6.05], [1.872, 6.428, 7.449], [2.839, 6.249, 10.967], [7.735, 8.67, 9.209], [2.431, 8.734, 11.703], [6.053, 4.352, 9.69], [0.541, -0.034, 12.081], [3.558, 1.579, 7.819], [3.666, 2.724, 5.361], [4.818, 2.742, 13.389], [5.42, 10.27, 8.989], [3.024, 7.0, 13.472], [4.324, 0.111, 5.745], [2.386, 6.914, 5.966], [5.187, 4.408, 6.418], [7.48, 7.823, 7.852], [8.626, 7.952, 11.994], [4.714, 9.126, 6.29], [2.556, 3.998, 7.274], [10.273, 7.918, 12.125], [7.956, 3.203, 11.598], [9.276, 1.742, 13.683], [2.589, 1.643, 12.276], [6.7, 4.818, 6.795], [1.29, 4.928, 7.685], [7.414, 4.084, 12.806], [8.766, 9.891, 8.982], [5.674, 5.43, 23.506], [0.424, 8.184, 21.746], [9.325, 4.718, 15.675], [0.416, 5.456, 21.555], [7.285, 4.064, 17.846], [6.317, 2.479, 15.78], [7.482, 5.112, 15.324], [3.928, 8.186, 21.734], [3.926, 0.211, 21.549], [5.674, 0.18, 23.502], [5.289, 7.553, 16.094], [2.172, 5.431, 23.5], [9.177, 9.304, 22.044], [7.422, 1.467, 23.139], [6.881, 9.414, 17.452], [7.423, 6.716, 23.136], [0.565, 0.055, 19.409], [2.193, 9.499, 19.96], [1.287, 1.958, 16.095], [3.924, 1.468, 23.133], [3.923, 2.934, 21.744], [3.924, 0.157, 19.436], [5.684, 4.316, 19.93], [9.174, 7.868, 23.571], [4.267, 4.56, 15.508], [7.335, -0.089, 19.208], [5.672, 7.871, 23.558], [3.84, 4.74, 19.178], [3.924, 6.721, 23.128], [6.836, 6.967, 18.772], [5.672, 2.621, 23.568], [4.446, 3.364, 17.762], [0.42, 2.932, 21.743], [9.171, 5.427, 23.506], [7.43, 8.181, 21.746], [9.874, 1.614, 16.8], [9.169, 4.051, 22.036], [9.17, 2.619, 23.564], [5.646, 9.329, 19.826], [2.44, 1.134, 18.602], [3.995, 6.518, 15.102], [2.17, 4.052, 22.036], [2.172, 9.225, 15.385], [2.177, 7.87, 23.557], [2.4, 0.196, 16.658], [9.177, 0.178, 23.515], [6.152, 4.025, 14.328], [2.135, 4.074, 19.97], [2.171, 2.62, 23.563], [2.177, 9.303, 22.032], [7.429, 0.205, 21.558], [3.925, 5.456, 21.551], [7.997, 1.325, 17.812], [0.422, 1.467, 23.135], [2.178, 0.179, 23.5], [2.292, 6.938, 16.027], [8.833, 8.268, 17.054], [2.029, 4.179, 17.493], [7.391, 5.292, 19.448], [5.674, 4.052, 22.038], [7.42, 2.927, 21.744], [0.421, 6.718, 23.135], [-0.045, 1.925, 18.977], [2.37, 3.66, 13.998], [7.421, 5.455, 21.554], [0.392, 3.827, 18.965], [5.698, 1.27, 19.021], [9.182, 9.775, 19.798], [0.419, 0.209, 21.554], [3.888, 9.585, 17.742], [5.68, 9.303, 22.033], [5.252, 7.964, 17.988], [3.391, 4.037, 11.578], [9.861, 6.187, 16.928], [0.382, -0.129, 17.385], [9.218, 4.446, 19.858], [9.826, 7.475, 16.529], [9.896, 3.576, 17.222], [8.382, 9.694, 14.151], [6.291, 2.568, 17.567], [3.746, 1.564, 16.04], [9.2, 0.287, 14.457], [3.987, 6.51, 18.507], [8.261, 9.294, 12.856], [2.966, 3.246, 16.182], [1.263, 4.472, 13.541], [7.804, 8.951, 16.524], [0.304, 4.829, 14.386], [9.058, 2.633, 15.038], [1.314, 4.932, 12.253], [7.673, 9.146, 15.172], [2.496, 5.067, 11.546], [0.178, 8.031, 15.622], [1.567, 8.019, 15.65]]}, "run_times": ["melt and quench of 2 cells with the learned potential PET-MAD, 64 runs (166 atoms): 2,622 to 7,358 s each on 4 vCPUs (AMD EPYC, Intel Xeon).", "r²SCAN relaxation, 128 runs (166 atoms): 108 to 1,376 s each on 16 vCPUs (AMD EPYC, Intel Xeon).", "HSE06 single point, 4 runs (166 atoms): 600 to 848 s each on 16 vCPUs (AMD EPYC, Intel Xeon)."]}